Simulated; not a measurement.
{"formula": "Hf4PdGa3", "space_group": "Pmm2", "property": "optical response and colour of a metal", "method": {"name": "r²SCAN", "program": "dft", "known_error": "In our tests on 21 metals, its reflectance near 633 nm missed the measured one by 4 percentage points in the median, but by 19 to 28 in copper, TiN and AuAl₂, and in an earlier test by 38 in VN."}, "notes": ["The spectrum is that of independent particles, without local fields or spin–orbit coupling. The free electrons' damping isn't calculated, but taken as 0.1 eV. The transitions between bands are smeared by 0.1 eV, and their lifetimes, which would smooth peaks and dips, are left out.", "A reflectance is a flat surface's at normal incidence, and the colour is that of its mirror reflection in daylight. They and ε are means over polarisations. The film is free-standing and has that mean ε, and the sunlight is AM1.5G. The sphere is far smaller than the wavelength, and a value for a range is a mean over photon energy.", "The lowest plasmon is taken as the first energy at which ε₁ rises through zero with an ε₂ under 2, or under 5 if that zero is sharp. The strongest peak of energy loss can lie far higher. Over 8 eV ε₁ often grazes zero, so the plasmon can be many eV wide, and another zero could have counted. Its energy hasn't been tested against measurement."], "values": {"unscreened_plasma_energy_of_free_electrons_eV": 3.29, "least_unscreened_plasma_energy_over_polarisations_eV": 2.08, "polarisation_of_plasmon_and_onset": "along b", "lowest_plasmon_eV": 15.39, "interband_onset_eV": null, "reflectance_percent": {"450 nm": 41, "550 nm": 47, "633 nm": 53, "650 nm": 52}, "permittivity_at_633_nm": {"ε1": -2.3, "ε2": 16}, "interband_ε2": {"0.5 eV": 76, "0.75 eV": 53, "1 eV": 44, "1.25 eV": 29, "1.5 eV": 18, "2 eV": 15, "3 eV": 10, "5 eV": 10}, "plasmonic_quality_−ε1/ε2_at_633_nm": 0.14, "colour_CIELAB": {"L*": 74, "a*": 3, "b*": 7, "C*": 8}, "sunlight_absorbed_by_an_opaque_piece_percent": 44, "daylight_through_a_10_nm_film_percent": 34, "width_of_hyperbolic_range_eV": 0.0, "absorption_of_a_small_sphere_in_water_um2_per_um3": {"400 to 700 nm": 19, "700 to 1350 nm": 6.1}, "mean_interband_ε2_from_800_to_2500_nm": 42}, "structure": {"cell": {"a": 3.804, "b": 3.844, "c": 10.19}, "sites": [["Hf", "1a", 0, 0, 0], ["Hf", "1b", 0, 0.5, 0.2881], ["Hf", "1c", 0.5, 0, 0.4924], ["Hf", "1d", 0.5, 0.5, 0.7821], ["Pd", "1a", 0, 0, 0.7309], ["Ga", "1b", 0, 0.5, 0.5584], ["Ga", "1c", 0.5, 0, 0.2208], ["Ga", "1d", 0.5, 0.5, 0.0613]], "relaxed_in": "r²SCAN", "starting_structure": "a calculated one from the Alexandria database"}, "ground_state": {"method": "r²SCAN", "program": "dft", "energy_above_hull_meV_per_atom": 52, "magnetic_order": "none"}, "notes_on_the_results": {"notes": ["The free electrons' plasma energy is 3.29 eV (3.4 along a, 4.1 along b and 2.1 along c). The plasmon is given for light polarised along b, where the crystal conducts best. That polarisation's ε₁ first rises through zero at 1.87 eV, but with an ε₂ of 12 that is too damped to count as a plasmon. The lowest zero that is sharp, or has little loss, is the plasmon at 15.39 eV.", "For light polarised along b, the ε₂ of the transitions between bands is already over 1 at 0.3 eV, the lowest energy that is looked at, so no onset is given. A clear window, in which it stays under 1 just above the plasmon, is looked for only where the plasmon lies under 5 eV.", "At 633 nm, by axis, ε is −3.0 + 20i along a, 1.3 + 13i along b and −5.1 + 17i along c. Depending on the polarisation, it reflects 57% along a, 44% along b and 58% along c, a contrast of 14 points.", "The absorption of a small sphere of it in water has no strong, clear peak between 0.5 and 5 eV, but rises to 40 μm² per μm³ by 5 eV. The sphere's plasmon needs ε₁ near −3.5 and a small ε₂.", "From 5.50 eV to 6.33 eV, ε₁ is negative for one polarisation and positive for another, and that is the widest of several such stretches. But to count as hyperbolic it has to be larger in size than ε₂ in both, and no such range is 0.05 eV wide. Within that stretch it comes nearest at 5.74 eV, where ε is 1.0 + 9.4i along a, −1.7 + 10i along b and 1.8 + 11i along c."]}, "run_times": {"this_property": ["r²SCAN single point with independent-particle optics (8 atoms, 384 k-points, 192-point k-mesh for the optics, 152 bands, k·p interpolation between the k-points): 3.4 min on 4 vCPUs (Intel Xeon)."]}}